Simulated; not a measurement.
{"formula": "La8CoNi2Rh", "space_group": "P2/m", "property": "relaxed structure and formation energy", "method": {"name": "r²SCAN", "program": "dft", "known_error": "On alloys and other crystals with few anions or none in our tests, it missed measured formation enthalpies by 0.05 eV per atom and volumes by 1.5% on average. Its competing phases and elements may have used any of our builds. Put on one zero, their energies agreed within 0.13 meV per atom in nine of ten, but about one magnetic run in fifty ended in another state."}, "notes": ["A learned potential took the relaxation's first steps, and DFT finished it. No distortion of lower symmetry was looked for, except any that an order of spins or orbitals brings, so the crystal may be unstable against one.", "The hull is built from a list of measured and predicted phases of these elements, in the same method. Most of those were relaxed by a learned potential and then loosely by DFT, which in a few left the potential's cell as it was.", "In our tests the cohesive energies of 22 transition metals missed by 0.4 eV per atom on average, and a compound carries its elements' errors in proportion.", "The states at the Fermi level are averaged over about 0.1 eV.", "A label such as La1 counts that element's sites, in the structure's order.", "Our list of phases has no other structure of this formula, so none was compared.", "r²SCAN puts the magnetic metals Cr, Fe and Co too low in energy beside many of their compounds, so one that has been made can seem unstable, most of all where that element is among its competing phases. In our tests, the formation energies of CoSb, Co₂P, Zr₂Co, HfCo₂, FeGe, FeSi and Cr₃Si lay about 0.1 to 0.2 eV per atom above measured ones, but those of Pt's alloys with Cr or Fe (CrPt₃, FePt, FePt₃ and Fe₃Pt) lay about as far below."], "caution": "Some of these results are doubtful; see the notes after them.", "values": {"formation_energy_eV_per_atom": -0.211, "energy_above_hull_meV_per_atom": 70, "cohesive_energy_eV_per_atom": 4.45, "band_gap_eV": 0.0, "states_at_fermi_level_per_eV_per_atom": 0.78, "unenhanced_sommerfeld_coefficient_mJ_per_K2_per_mol_of_atoms": 1.84, "density_g_per_cm3": 6.25, "volume_Å3_per_atom": 30.77, "magnetic_order": "ferromagnetic", "kind_of_order_is_decided_in_this_method": false, "net_moment_μB_per_formula_unit": 0.4, "dimensions_of_bonding": 3, "is_polar": false, "nearest_neighbours_Å": {"La–Co": 2.7, "La–Ni": 2.75, "La–Rh": 2.83}, "neighbours": {"La1": "2 Ni at 2.78 Å, 1 Co at 2.94 Å and 6 La (1 at 3.58, 4 at 3.80 and 1 at 3.98 Å)", "La2": "2 Ni at 2.75 Å, 1 Rh at 2.99 Å and 6 La at 3.54 to 3.96 Å", "La3": "1 Co at 2.70 Å, 1 Rh at 2.83 Å, 1 Ni at 3.06 Å and 9 La at 3.56 to 4.27 Å", "Co": "6 La (4 at 2.70 and 2 at 2.94 Å) [octahedron, angles 83 to 97°]", "Ni": "6 La (2 at 2.75, 2 at 2.78 and 2 at 3.06 Å) [octahedron, uneven bonds, angles 80 to 101°]", "Rh": "6 La (4 at 2.83 and 2 at 2.99 Å) [octahedron, angles 78 to 102°]"}, "lowest_mixture_of_other_formulas": [{"formula": "La7Ni3", "space_group": "P6_3mc", "share_of_atoms": 0.556, "formation_energy_eV_per_atom": -0.2, "structure_is_from": "the Materials Project"}, {"formula": "La7Rh3", "space_group": "P6_3mc", "share_of_atoms": 0.278, "formation_energy_eV_per_atom": -0.572, "structure_is_from": "the Materials Project"}, {"formula": "LaCo", "space_group": "P6_3/mmc", "share_of_atoms": 0.167, "formation_energy_eV_per_atom": -0.07, "structure_is_from": "our own calculations"}], "energy_above_that_mixture_meV_per_atom": 70}, "structure": {"cell": {"a": 6.408, "b": 8.459, "c": 6.814, "beta": 91.82}, "sites": [["La", "2m", 0.3724, 0, 0.2624], ["La", "2n", 0.3846, 0.5, 0.2603], ["La", "4o", 0.1294, 0.2397, 0.7729], ["Co", "1a", 0, 0, 0], ["Ni", "2l", 0.5, 0.2508, 0.5], ["Rh", "1b", 0, 0.5, 0]], "relaxed_in": "r²SCAN", "before_relaxation": {"source": "a calculated one from the Alexandria database", "space_group": "P2/m", "cell": {"a": 6.585, "b": 8.413, "c": 6.787, "beta": 91.41}, "sites": [["La", "2m", 0.3542, 0, 0.2624], ["La", "2n", 0.3654, 0.5, 0.2611], ["La", "4o", 0.1466, 0.24, 0.773], ["Co", "1a", 0, 0, 0], ["Ni", "2l", 0.5, 0.2498, 0.5], ["Rh", "1b", 0, 0.5, 0]]}}, "notes_on_the_results": {"notes": ["In a separate calculation of its elastic constants at 0 K, a strain lowered the structure's energy, so it came out mechanically unstable. These values are for it undistorted.", "The formation energy is relative to double hcp La, ferromagnetic fcc Co (lower in r²SCAN than its usual form), ferromagnetic fcc Ni and fcc Rh.", "The magnetic order is undecided, since no order with opposed spins was tried. DFT often gives a metal weak moments that the real one lacks, so this one's may not be real."]}, "run_times": {"relaxation_and_ground_state": ["The learned potential PET-OMat, first guess at the structure, which DFT may not use (12 atoms): 9 s on 4 vCPUs (Intel Xeon).", "r²SCAN single point, 2 runs (12 atoms): 15 s (90 k-points, light settings) and 69 s (36 k-points, spin-polarised) on 4 vCPUs (AMD EPYC).", "r²SCAN single point, 4 runs (12 atoms): from 17 s (240 k-points) to 97 s (240 k-points, spin-polarised) on 16 vCPUs (AMD EPYC), summing to 2.8 min.", "r²SCAN relaxation, 2 runs (12 atoms, 96 k-points, spin-polarised, 8 steps): 66 to 85 s each on 16 vCPUs (AMD EPYC).", "r²SCAN single point with band energies (12 atoms, 240 k-points, bands at 207 k-points, spin-polarised): 1.9 min on 16 vCPUs (AMD EPYC).", "Together these used 2.0 vCPU-hours."]}}